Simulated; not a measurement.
{"formula": "Y2Fe2CP2", "space_group": "C2/m", "property": "band gap", "method": {"name": "HSE06, without phonons or spin–orbit coupling", "program": "dft", "known_error": "In our tests HSE06 closed several narrow gaps, of up to 0.3 eV, and an optical one of 0.75 eV. A zero can also be false where the real crystal has a lower symmetry."}, "notes": ["The run keeps the crystal's symmetry, so it could miss a gap that needs orbitals or charges to order.", "The remaining notes are on the crystal's structure and ground state.", "r²SCAN puts the magnetic metals Cr, Fe and Co too low in energy beside many of their compounds, so one that has been made can seem unstable, most of all where that element is among its competing phases.", "r²SCAN can give a metal moments that are too large, or that the real one lacks, and can choose the wrong order."], "caution": "Some of these results are doubtful; see the notes after them.", "values": {"band_gap_eV": 0.0}, "structure": {"cell": {"a": 10.636, "b": 3.751, "c": 6.591, "beta": 125.21}, "sites": [["Y", "4i", 0.4407, 0, 0.697], ["Fe", "4i", 0.1935, 0, 0.0812], ["C", "2a", 0, 0, 0], ["P", "4i", 0.1797, 0, 0.722]], "relaxed_in": "r²SCAN", "starting_structure": "a calculated one, made by putting other elements into a structure from the Materials Project or the Crystallography Open Database and relaxing it with the learned potential PET-OMat"}, "ground_state": {"method": "r²SCAN", "program": "dft", "energy_above_hull_meV_per_atom": 176, "band_gap_eV": 0.0, "magnetic_order": "antiferromagnetic"}, "notes_on_the_results": {"notes": ["The moments change markedly in HSE06: one on Fe is 2.41 μB, against 1.60 μB in r²SCAN.", "In a metal a hybrid usually overstates the moments of d electrons, so the larger moment needn't be the right one.", "The remaining notes are on the crystal's structure and ground state.", "In its magnetic order, a distortion shifts atoms by up to 0.01 Å, which is averaged out in the structure that is given."]}, "run_times": {"this_property": ["HSE06 single point with band energies (14 atoms, 80 k-points, bands at 15 k-points, spin-polarised): 1.8 min on 16 vCPUs (AMD EPYC).", "HSE06 single point (14 atoms, 80 k-points, spin-polarised): 97 s on 16 vCPUs (AMD EPYC).", "Together these used 55 vCPU-minutes."]}}